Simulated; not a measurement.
{"formula": "MnPtF6", "space_group": "R-3", "property": "band gap", "method": {"name": "HSE06, without phonons or spin–orbit coupling, but for the values that name the coupling", "program": "dft", "known_error": "In our tests on 44 magnetic insulators of 3d metals, HSE06 missed the measured gap, mostly an edge of absorption, by 0.7 eV on average, and was usually too wide."}, "notes": ["Whether the gap is direct is judged in the zone of the magnetic cell, which is twice as large as the crystal's primitive cell and folds its bands.", "Excitations within a partly filled d shell can absorb light far below this gap.", "That is with the moments along c, and is only an estimate, since a magnet's band edges may be other states in the two methods.", "The remaining notes are on the crystal's structure and ground state.", "r²SCAN+U can choose the wrong magnetic order, or give one to a crystal that really has none."], "values": {"band_gap_eV": 3.48, "gap_type": "direct", "least_direct_gap_eV": 3.48, "band_gap_with_spin_orbit_eV": 3.48, "sizes_of_the_largest_moments_within_atomic_spheres_μB": {"Mn": 4.23}}, "structure": {"cell": {"a": 5.079, "c": 14.205}, "sites": [["Mn", "3a", 0, 0, 0], ["Pt", "3b", 0, 0, 0.5], ["F", "18f", 0.0152, 0.3637, 0.2472]], "relaxed_in": "r²SCAN+U (U = 1.7 eV on Mn)", "starting_structure": "a measured one from the Crystallography Open Database"}, "ground_state": {"method": "r²SCAN+U", "program": "dft", "energy_above_hull_meV_per_atom": 0, "band_gap_eV": 2.27, "band_gap_with_spin_orbit_eV": 2.27, "magnetic_order": "antiferromagnetic"}, "notes_on_the_results": {"notes": ["Spin–orbit coupling doesn't change the gap in r²SCAN+U on this structure, and so is taken not to change HSE06's."]}, "run_times": {"this_property": ["HSE06 single point with band energies (16 atoms, 32 k-points, bands at 6 k-points, spin-polarised): 5.2 min on 16 vCPUs (Intel Xeon)."]}}